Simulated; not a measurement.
{"subject": "Diffusion of one Co adatom on two layers of pseudomorphic W on Mo(110)", "series": ["Adatoms on two layers of pseudomorphic W on Mo(110), in which the adatom changes", "Co adatoms on Mo(110), with a pseudomorphic cap beneath them, in which the cap changes"], "substrate": "The cell has Mo₄₈W₃₂ and one adatom, in 10.89 × 10.89 Å at 109°, and is 24.4 Å high. It was cut from the bcc crystal (a = 3.143 Å in r²SCAN+rVV10), with close-packed rows along x, and its lowest 32 atoms are held. The added element's arrangement is a chosen model, begun on the sites that continue the metal's own stacking, and wasn't compared with others, such as mixed, clustered or misfitted ones. The clean slab was relaxed in each semilocal method, also from one random shake, which found nothing lower by over 0.02 eV. No other reconstruction was tried, whatever the real face does.", "method": {"r²SCAN+rVV10": "Plane-wave PAW in the DFT code, with a cutoff of 510 eV (the middle of a smooth one), 3 × 3 k-points centred on Γ, Gaussian smearing of 0.15 eV extrapolated to zero, and a dipole correction. Spin is collinear, with a free moment. Each site and saddle is converged to 0.03 eV/Å on DFT's own forces, and each saddle's DFT curvature along its path is negative or nearly zero, unless a doubt says otherwise. Forces had an SCF tolerance of 1e-6 eV an atom, which is looser than the default. Each energy had the default, and the program's search for lower electronic states.", "PBEsol": "Converged in the same way at its own lattice constant (-0.4%), with a cutoff of 420 eV. Its points began at r²SCAN+rVV10's, and it had no search of its own for other sites or paths.", "RPBE": "Converged in the same way at its own lattice constant (+1.0%), with a cutoff of 420 eV. Its points began at r²SCAN+rVV10's, and it had no search of its own for other sites or paths.", "search": "The learned potential PET-OMat-S v1.0.0, corrected to this case's 10 r²SCAN+rVV10 points, proposed the structures. From 6 unlike places it found 1 site and traced 2 paths between sites, and 2 exchanges with one surface atom, of which DFT followed the lowest if it came within about 0.6 eV of the hops. Every energy here is DFT's, but which sites a saddle joins, and the stability of each point in other directions, rest on that corrected potential. An exchange that DFT didn't follow can still end far below the adatom's lowest site.", "left_out": "The energies have no zero-point or thermal part, and no spin–orbit coupling. The cell is neutral, and the surface has no defects but those named."}, "known_errors": ["No measurement on a strained, capped, alloyed or partly covered metal was compared. Against 87 measured barriers on flat faces, mostly of metals, r²SCAN+rVV10's median error is 26% (0.08 eV), more often too high than too low, which misses our mark of 20%. Between cases that share an adatom or a substrate and differ by over 0.1 eV, it has the right order in 169 of 186 pairs, with a mean error of 47% of the mean difference. The measurements have errors too, and those of different laboratories sometimes differ severalfold. On the 67 that all three have, the median errors are 25% in r²SCAN+rVV10, 26% in PBEsol and 19% in RPBE.", "Against 26 measured adsorption energies of metal atoms, nearly all on metals, r²SCAN+rVV10's median error is 26% (0.53 eV; always guessing the measured median gives 15%), and it binds too strongly in 21. That misses our mark of 10%.", "A harder search from other starts, begun on another potential, was made for 24 random cases of this sort. It changed none of 31 barriers by over 0.03 eV, and 2 more had a value in only one of the searches. Rearranged structures are only met by chance, and it met one over 0.1 eV below the usual search's lowest in 1 of those cases. In one its lowest site was 1.6 eV (20%) higher.", "In 15 random cases on flat metals, two more layers with a finer k-mesh and more vacuum changed barriers by a mean of 0.01 eV (2% of their mean size) and at most 0.03 eV, and adsorption energies by a mean of 0.04 eV (1% or less of their mean size) and at most 0.14 eV. In 1 case the larger cell gave no barrier. In one more the two cells' lowest sites were unlike structures, 2.8 eV apart.", "In 11 random cases on flat metals, a wider cell changed barriers by a mean of 0.01 eV (3% of their mean size) and at most 0.07 eV, and adsorption energies by a mean of 0.04 eV (1% of their mean size) and at most 0.11 eV. In one more the two cells' lowest sites were unlike structures, 1.1 eV apart."], "meanings": "An adsorption energy is from the clean slab and the free atom, and is negative where the atom binds. A barrier for hopping is the highest saddle on the lowest route that was found from the adatom's lowest site to a copy of it, less that site's energy. A structure counts as rearranged, and not as a site, if an atom of the slab has left its place, or if the adatom lies over 2 Å below where it would touch the slab from above (by covalent radii).", "energies_eV": {"barrier for hopping, in the easiest direction": {"r²SCAN+rVV10": 0.555, "PBEsol": 0.644, "RPBE": 0.56}, "adsorption energy": {"r²SCAN+rVV10": -4.505, "PBEsol": -5.418, "RPBE": -4.18}}, "agreement_between_methods": ["The barrier for hopping spans 0.089 eV among these 3 methods, or 15% of their mean size.", "The adsorption energy spans 1.238 eV among these 3 methods, or 26% of their mean size.", "They agree on the sign of each energy that more than one of them gives."], "rates_per_second": {"about": "At 25, 100, 250 and 400 °C, for crossing one copy of that saddle from the site that its barrier counts from, by transition-state theory with no tunnelling or recrossing. Every method takes r²SCAN+rVV10's prefactors, which treat the adatom alone, on a held slab, as a quantum harmonic oscillator. The prefactors haven't been checked against measurements, and an error of 0.1 eV in a barrier changes a rate 49-fold at 25 °C and 5.6-fold at 400 °C.", "hopping, in the easiest direction": {"prefactor": "2.8e12, 2.8e12, 2.8e12, 2.8e12 (from vibrations of 1.8, 4.7 and 6.5 THz at the site, and 3.9 and 5.2 THz across the saddle)", "r²SCAN+rVV10": "1.2e3, 9.0e4, 1.3e7, 1.9e8", "PBEsol": "3.7e1, 5.6e3, 1.7e6, 4.2e7", "RPBE": "9.7e2, 7.7e4, 1.1e7, 1.8e8", "fastest_over_slowest": "32, 16, 7.2, 4.6"}}, "routes_in_r²SCAN+rVV10": {"barrier for hopping, in the easiest direction": "Routes of this height span the whole plane. On the corrected potential one of them has 1 move, of 2.7 Å, and advances by (0.9, -2.6) Å."}, "sites_and_saddles_in_r²SCAN+rVV10": {"lowest site": {"place": "a long bridge (the lattice's own site)", "nearest_neighbours_A": "2 W at 2.39, 1 W at 2.79, 1 W at 2.80", "height_over_the_clean_slab's_outermost_atom_A": 1.78, "most_displaced_atom_of_the_slab": "W, by 0.07 Å", "adatom's_Bader_charge_e": -0.24, "adatom's_Hirshfeld_moment_muB": 1.89, "cell's_moment_muB": 1.56, "change_in_the_work_function_eV": -0.3, "atoms_around_the_adatom_A": "Co 0.00 0.00 0.00; W 0.92 1.31 -1.77; W -0.93 -1.31 -1.77; W 1.80 -1.27 -1.72; W -1.80 1.27 -1.72; W 0.00 0.00 -3.96"}, "saddle of the hop": {"energy_over_the_lowest_site_eV": 0.555, "place": "a short bridge", "nearest_neighbours_A": "2 W at 2.40", "height_over_the_clean_slab's_outermost_atom_A": 1.95, "most_displaced_atom_of_the_slab": "W, by 0.05 Å", "adatom's_Bader_charge_e": -0.12, "adatom's_Hirshfeld_moment_muB": 1.98, "cell's_moment_muB": 1.88, "change_in_the_work_function_eV": -0.4, "adatom's_rough_share_of_the_motion_along_the_path": 0.96, "atoms_around_the_adatom_A": "Co 0.00 0.00 0.00; W -1.41 0.01 -1.94; W 1.41 0.00 -1.94; W -0.44 -2.53 -1.91; W 0.44 2.54 -1.91; W 2.28 -2.57 -1.93; W -2.28 2.57 -1.93"}}, "clean_surface": {"work_function_eV": {"r²SCAN+rVV10": 4.96, "PBEsol": 4.92, "RPBE": 4.67}, "top_layer's_d_band_centre_from_the_Fermi_level_eV": {"r²SCAN+rVV10": {"W": -0.01}}}, "free_atom": {"moment_muB": {"r²SCAN+rVV10": 3.0, "PBEsol": 3.0, "RPBE": 3.0}}, "notes_on_the_results": {"doubts": ["The methods give the adatom unlike spins at its lowest site, with 1.9 μB in r²SCAN+rVV10, 0.6 μB in PBEsol and 1.2 μB in RPBE."]}, "run_times": ["r²SCAN+rVV10 relaxation of a bulk metal in the DFT code (1 atoms): 9 s on 8 vCPUs (AMD EPYC).", "r²SCAN+rVV10 relaxation of a clean slab (80 atoms): 528 s on 16 vCPUs (AMD EPYC).", "search for sites and paths on the learned potential PET-OMat-S v1.0.0 (81 atoms): 59 s on 8 vCPUs (Intel Xeon).", "r²SCAN+rVV10 single points that steer the search in the DFT code, 3 runs (81 atoms): 15 to 25 s each on one H100.", "search for sites and paths on the learned potential PET-OMat-S v1.0.0, corrected to the DFT points so far, 3 runs (81 atoms): 84 to 198 s each on 8 vCPUs (AMD EPYC, Intel Xeon).", "r²SCAN+rVV10 points that settle a minimum, and its search for lower states, in the DFT code (81 atoms): 51 s on one H100.", "r²SCAN+rVV10 points that settle a saddle, and its search for lower states, in the DFT code (81 atoms): 71 s on one H100.", "r²SCAN+rVV10 single point of a clean slab, with the search for lower states, in the DFT code (80 atoms): 38 s on one H100.", "r²SCAN+rVV10 states of a free atom in the DFT code (1 atoms): 152 s on 8 vCPUs (AMD EPYC).", "r²SCAN+rVV10 single points for the adatom's vibrations in the DFT code, 2 runs (81 atoms): 53 to 65 s each on one H100.", "PBEsol relaxation of a bulk metal in the DFT code (1 atoms): 7 s on 8 vCPUs (AMD EPYC).", "PBEsol relaxation of a clean slab, 2 runs (80 atoms): 25 to 271 s each on 16 vCPUs (AMD EPYC).", "PBEsol single point of a clean slab, with the search for lower states, in the DFT code (80 atoms): 441 s on 16 vCPUs (AMD EPYC).", "PBEsol states of a free atom in the DFT code (1 atoms): 26 s on 8 vCPUs (AMD EPYC).", "PBEsol points that settle a minimum, and its search for lower states, in the DFT code (81 atoms): 40 s on one H100.", "PBEsol points that settle a saddle, and its search for lower states, in the DFT code (81 atoms): 55 s on one H100.", "RPBE relaxation of a bulk metal in the DFT code (1 atoms): 7 s on 8 vCPUs (AMD EPYC).", "RPBE relaxation of a clean slab, 2 runs (80 atoms): 27 to 314 s each on 16 vCPUs (AMD EPYC).", "RPBE single point of a clean slab, with the search for lower states, in the DFT code (80 atoms): 508 s on 16 vCPUs (AMD EPYC).", "RPBE states of a free atom in the DFT code (1 atoms): 30 s on 8 vCPUs (AMD EPYC).", "RPBE points that settle a minimum, and its search for lower states, in the DFT code (81 atoms): 35 s on one H100.", "RPBE points that settle a saddle, and its search for lower states, in the DFT code (81 atoms): 47 s on one H100."]}